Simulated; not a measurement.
{"film": "amorphous In–Ga–Zn oxide (In:Ga:Zn = 10:1:1)", "defect": "one added H", "method": "Plane-wave PAW DFT in VASP 6.6.1, with the potentials In_d, Ga_d_GW, Zn, O and H, at 450 eV, in a periodic amorphous cell of about 72 metal atoms, made self-consistent at the one k-point (¼, ¼, ¼). Each run begins with a rough one in PBEsol, which in a charged cell gives a BRMIX warning, as it starts from neutral atoms. Every run is a single point at a structure that r²SCAN relaxed in our DFT code, in a cell that a learned potential had quenched. A defect's structure is a minimum from a search about one site. It needn't be the lowest there, nor its charge the stable one. The cell has one defect for about 100 O, and a uniform background cancels any charge. Its O are matched to the perfect film's by the least movement, which also names any vacant site, and a distance from the defect is from the nearest of that site and its H. r²SCAN and LAK are meta-GGAs, and HSE06 is a screened hybrid. A quadrupole coupling, as NMR sees it, is C_Q = eQV_zz/h, where V_zz is the largest principal value in size of the electric field gradient at the nucleus, with the atoms at rest and no spin. η is that tensor's asymmetry, from 0 to 1, and near 1 the sign of C_Q means little. Q is 2.85783 for ²H, −25.58 for ¹⁷O, 772 for ¹¹⁵In, 107 for ⁷¹Ga and 122 for ⁶⁷Zn, in mb (Pyykkö, Mol. Phys. 116, 1328, 2018), the last good to 8%. The cores are frozen, so their polarisation is left out. The atoms described are any H, any hydroxyl's O, the nearest metal to any H on metal and, where electrons are trapped, the nearby metal or pair of metals whose spheres gain most s electrons in r²SCAN. Beside an H, those must also match the metals that hold the electrons in our DFT code. If that leaves no O or no metal, the most changed one is added, which is that within 4 Å whose 1s level the defect moves most, up or down. In, Ga and Zn count as bonded to O within 2.65, 2.35 and 2.5 Å, and to H within 2.45, 2.2 and 2.25, and H to O within 1.3.", "film's_making": "The film is modelled by 7 cubic, periodic and stoichiometric cells of 177 atoms, with no surface and no hydrogen of their own. A learned potential cooled each from a melt, at 30 K/ps from 1,900 to 700 K, at no pressure. Most compositions were cooled more slowly, but those like this one then tend to crystallise. 1 more of this film's cells was dropped for beginning to crystallise. r²SCAN relaxed the cells to zero pressure, though a cube keeps a shear stress of about 1 GPa, and aged them: it put a vacancy (neutral, and +2) or a proton at each O, or a hydride beside each metal atom, relaxed, undid that and relaxed again, and kept any form that was over 0.04 eV lower with no O–O or metal–metal bond. A wider search can still find lower ones. A sputtered or ALD film isn't made so, and its structure may differ.", "known_errors": "Against PySCF's r²SCAN with all electrons in 11 small molecules, the gradients at In, Ga and Zn were on average 10 to 12% too small with the usual potentials, and 2 to 4% with semicore ones, which free the next s and p shells. With either they were about 4% too small at O, and 3% too large at H. In four cells of amorphous InGaZnO₄, semicore potentials raised In's by 10%, Ga's by 9% and Zn's by 4%. No value here is corrected for that. In five defects' cells with the usual potentials, a cutoff of 600 eV or four k-points moved an element's in r²SCAN by under 1% on average. No larger cell was tried, and no second code has repeated a film.", "lab_check": "Against seven measured couplings of Zn, Ga and O in crystalline oxides and hydroxides, r²SCAN's median miss was 20%, which misses our bar of 15%, LAK's 20% and HSE06's 18%. r²SCAN's were 20 to 26% too small at three Ga, 43% at the one Zn, and up to 17% too large at three O. With semicore potentials, which we tried afterwards, its median miss was 18%. We found none at In or H, or in a film.", "series": "Quadrupole couplings: added H atoms in amorphous In–Ga–Zn oxide (In:Ga:Zn = 10:1:1)", "cell": {"name": "cell 2, site 141", "atoms_with_no_defect": "In60 Ga6 Zn6 O105", "side_Å": 13.31, "film's_density_g/cm³": 6.57}, "charge": "+1", "hydrogen_is": "a hydroxyl", "atoms_within_4_Å_of_the_defect_or_described_below,_by_their_numbers_in_this_cell,_xyz_in_Å": "H 177: 0.00 0.00 0.00; O 97: 0.32 0.86 -0.36; O 149: -1.15 -1.41 0.27; In 41: -0.01 0.65 -2.50; In 51: -0.52 2.39 0.95; O 136: 1.96 -0.65 1.86; In 20: -2.96 -0.10 0.00; O 171: 0.20 -1.40 -2.71; In 3: 0.87 -2.53 1.51; O 104: -2.46 1.90 0.40; In 9: -1.36 -2.34 -1.68; O 141: 1.49 -2.79 -0.43; Ga 65: 0.75 0.02 3.11; O 110: -0.24 1.49 2.82; O 148: -2.12 0.74 -2.34; O 125: -0.30 -1.56 3.13; In 8: 2.23 -1.98 -2.18; In 15: 3.65 0.06 0.75; In 18: -2.11 -2.42 1.91; O 98: 1.24 3.47 0.64; O 89: 0.70 2.57 -2.64; O 112: 3.53 1.44 -0.82; O 137: 2.49 -0.02 -3.06", "about_this_form": ["The film doesn't go back once this defect is undone, so its changes include a lasting rearrangement."], "nuclei": [{"nucleus": "²H of atom 177", "is": "a hydroxyl's H", "neighbours_(and_how_many_O_each_metal_has)": "nearest O at 0.982 and 1.83 Å; its O has In at 2.18 Å (5 O), In at 2.19 Å (5 O)", "C_Q_MHz": {"r²SCAN": 0.241, "LAK": 0.24, "HSE06": 0.243}, "η": {"r²SCAN": 0.08, "LAK": 0.08, "HSE06": 0.08}}, {"nucleus": "¹⁷O of atom 97", "is": "a hydroxyl's O", "neighbours_(and_how_many_O_each_metal_has)": "In at 2.18 Å (5 O), In at 2.19 Å (5 O); H at 0.982 Å", "from_the_defect_Å": 0.98, "in_the_perfect_film": "In at 2.17 Å (6 O), In at 2.18 Å (5 O), In at 2.33 Å (7 O), In at 2.59 Å (6 O)", "moved_from_there_Å": 0.66, "in_the_perfect_film_in_r²SCAN": {"C_Q_MHz": 2.78, "η": 0.71}, "C_Q_MHz": {"r²SCAN": 5.67, "LAK": 5.55, "HSE06": 5.85}, "η": {"r²SCAN": 0.82, "LAK": 0.95, "HSE06": 0.78}}, {"nucleus": "¹¹⁵In of atom 15", "is": "the most changed metal within 4 Å", "neighbours": "O at 2.08, 2.10, 2.13, 2.14 and 2.42 Å; nearest metal In at 3.16 Å", "from_the_defect_Å": 3.72, "in_the_perfect_film": "O at 2.10, 2.11, 2.18, 2.19, 2.38 and 2.59 Å; nearest metal In at 3.34 Å", "moved_from_there_Å": 0.69, "in_the_perfect_film_in_r²SCAN": {"C_Q_MHz": -244, "η": 0.3}, "C_Q_MHz": {"r²SCAN": -252, "LAK": -248, "HSE06": -268}, "η": {"r²SCAN": 0.68, "LAK": 0.68, "HSE06": 0.69}}], "other_atoms_within_4_Å": {"columns": "the atom (and its neighbours), its distance from the defect in Å, C_Q in MHz in the perfect film in r²SCAN, the same here in r²SCAN, LAK and HSE06, and η here in r²SCAN", "rows": ["O 149 (In4) 1.83 3.23 1.94 1.84 2.07 0.57", "In 41 (5 O, was 6 O) 2.59 -182 -259 -258 -272 0.30", "In 51 (5 O) 2.62 183 204 201 213 0.68", "O 136 (In2Ga) 2.78 2.61 4.65 4.32 4.90 0.71", "In 20 (6 O) 2.96 290 223 220 232 0.56", "O 171 (In3, was In3Zn) 3.06 1.42 2.85 2.65 3.06 0.30", "In 3 (6 O) 3.07 187 152 152 160 0.84", "O 104 (In3Zn) 3.13 2.50 2.21 2.07 2.31 0.36", "In 9 (5 O) 3.18 -133 -74 -73 -79 0.71", "O 141 (In3) 3.19 5.68 -4.12 -3.78 -4.38 0.84", "Ga 65 (4 O) 3.20 -14.7 -15.2 -15.3 -15.9 0.94", "O 110 (In2Ga) 3.20 5.47 5.35 4.90 5.66 0.49", "O 148 (In4) 3.25 -2.99 3.46 3.16 3.69 0.60", "O 125 (In3Ga) 3.51 4.05 3.56 3.25 3.80 0.19", "In 8 (5 O) 3.69 371 303 298 321 0.65", "In 18 (6 O) 3.73 194 227 226 240 0.44", "O 98 (In4) 3.74 1.96 1.14 1.08 1.18 0.72", "O 89 (In3Ga) 3.75 -1.92 1.75 1.58 1.91 0.34", "O 112 (In4) 3.90 -2.75 -3.85 -3.64 -4.03 0.81", "O 137 (In3, was In4) 3.95 -1.44 3.04 2.82 3.24 0.72"]}, "run_times": ["r²SCAN ground state, with core levels and field gradients, in VASP, 2 runs (177 to 178 atoms): 630 to 729 s each on 16 vCPUs (AMD EPYC, Intel Xeon).", "LAK ground state, with core levels and field gradients, in VASP (178 atoms): 1,179 s on 16 vCPUs (AMD EPYC).", "HSE06 ground state, with core levels and field gradients, in VASP (178 atoms): 3,290 s on 16 vCPUs (AMD EPYC)."]}